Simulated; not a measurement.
{"formula": "CuO", "space_group": "C2/m", "property": "relaxed structure and formation energy", "method": {"name": "r²SCAN", "program": "dft", "known_error": "On oxides and halides in our tests, it missed measured formation enthalpies by 0.07 eV per atom and volumes by 1% on average. Its competing phases and elements may have used one too. Put on one zero, their energies agreed within 0.13 meV per atom in nine of ten, but about one magnetic run in fifty ended in another state."}, "notes": ["A learned potential took the relaxation's first steps, and DFT finished it. No distortion of lower symmetry was looked for, except any that an order of spins or orbitals brings, so the crystal may be unstable against one.", "The hull is built from a list of measured and predicted phases of these elements, in the same method. Most of those were relaxed by a learned potential and then loosely by DFT, which in a few left the potential's cell as it was.", "In our tests the cohesive energies of 22 transition metals missed by 0.4 eV per atom on average, and a compound carries its elements' errors in proportion.", "The states at the Fermi level are averaged over about 0.1 eV.", "A label such as Cu1 counts that element's sites, in the structure's order.", "The formation energy is relative to fcc Cu and O₂ molecules.", "r²SCAN binds monovalent Cu in oxides too weakly against divalent Cu and the metal, by about 0.1 eV for each Cu atom in our test against measurement. So it makes Cu₂O unstable against CuO and Cu, though the real one is stable.", "Without a U, r²SCAN can turn an insulating oxide or halide with moments into a metal.", "r²SCAN can give a metal moments that are too large, or that the real one lacks, and can choose the wrong order."], "values": {"formation_energy_eV_per_atom": -0.669, "energy_above_hull_meV_per_atom": 102, "cohesive_energy_eV_per_atom": 4.04, "band_gap_eV": 0.0, "states_at_fermi_level_per_eV_per_atom": 0.19, "unenhanced_sommerfeld_coefficient_mJ_per_K2_per_mol_of_atoms": 0.44, "density_g_per_cm3": 6.72, "volume_Å3_per_atom": 9.82, "magnetic_order": "antiferromagnetic", "kind_of_order_is_decided_in_this_method": true, "net_moment_μB_per_formula_unit": 0.0, "dimensions_of_bonding": 3, "is_polar": false, "nearest_neighbours_Å": {"Cu–O": 1.91}, "neighbours": {"Cu1": "6 O (2 at 1.91 and 4 at 2.26 Å, the nearest two 180° apart) and 2 Cu at 2.85 Å [CuO₆ octahedron, uneven bonds, angles 78 to 102°]", "Cu2": "6 O (4 at 1.95 and 2 at 2.79 Å) [CuO₄ square, angles 86 to 94°; 2 more O at 3.31 Å]", "O": "6 Cu (3 at 1.91 to 1.95, 2 at 2.26 and 1 at 2.79 Å)"}, "lowest_mixture_of_other_formulas": [{"formula": "Cu4O3", "space_group": "I4_1/amd", "share_of_atoms": 0.5, "formation_energy_eV_per_atom": -0.647, "structure_is_from": "the Materials Project"}, {"formula": "Cu3O4", "space_group": "P2_1/c", "share_of_atoms": 0.5, "formation_energy_eV_per_atom": -0.668, "structure_is_by_analogy": true}], "energy_above_that_mixture_meV_per_atom": -11}, "measured": ["Measured on CuO (C2/c): cohesive energy 741 kJ/mol (heats of formation).", "Measured on CuO (C2/c): cohesive energy 3.84 eV per atom (heats of formation).", "Measured on CuO (tenorite, C2/c): density 6.5 g/cm³ (mineral specific gravity).", "Measured on CuO (tenorite, C2/c): density 6450 kg/m³.", "Measured on CuO (tenorite, C2/c): density 6450 kg/m³, or 6.45 g/cm³.", "Measured on CuO (tenorite, C2/c): formation enthalpy -157.3 kJ/mol (298 K).", "Measured on CuO (monoclinic, C2/c): formation enthalpy -155 kJ/mol, or -0.803 eV/atom (298 K).", "Measured on CuO (monoclinic, C2/c): formation enthalpy -157.3 kJ/mol.", "Measured on CuO (C2/c): volume 10.13 Å³/atom (diffraction)."], "structure": {"cell": {"a": 5.512, "b": 2.846, "c": 5.547, "beta": 115.44}, "sites": [["Cu", "2a", 0, 0, 0], ["Cu", "2d", 0, 0.5, 0.5], ["O", "4i", 0.1647, 0, 0.7594]], "relaxed_in": "r²SCAN", "before_relaxation": {"source": "a calculated one from the Alexandria database", "space_group": "C2/m", "cell": {"a": 5.748, "b": 2.849, "c": 5.628, "beta": 115.94}, "sites": [["Cu", "2a", 0, 0, 0], ["Cu", "2d", 0, 0.5, 0.5], ["O", "4i", 0.1491, 0, 0.7537]]}}, "notes_on_the_results": {"notes": ["Through its 6 O, each Cu shares edges with 12 Cu, and corners with 6 Cu (Cu–O–Cu 154 to 169°).", "The crystal lies 102 meV per atom above another structure of this formula, one from the Materials Project in space group C2/c. That structure has a formation energy of −0.771 eV per atom and 10.7 Å³ per atom, and is listed with 4 atoms in its primitive cell. That structure was calculated in its measured magnetic order, which our search of orders doesn't reach. On its own mesh of k-points, that structure's gap is 0.6 eV in r²SCAN (a full calculation may find another magnetic order, and a gap that differs by about 1 eV). The Materials Project or the COD lists a sample in that space group.", "It has no gap, as the valence and conduction bands overlap, by at least 0.42 eV."]}, "run_times": {"relaxation_and_ground_state": ["The learned potential PET-MAD, first guess at the structure, which DFT may not use (4 atoms): 14 s on 4 vCPUs (AMD EPYC).", "r²SCAN single point (4 atoms, 240 k-points, spin-polarised): 81 s on 4 vCPUs (AMD EPYC).", "r²SCAN relaxation, 3 runs (spin-polarised, 6 steps): from 12 s (4 atoms, 980 k-points) to 43 s (4 atoms, 5,760 k-points) on 16 vCPUs (AMD EPYC), summing to 69 s.", "r²SCAN single point, 10 runs (light settings): from 8 s (4 atoms, 720 k-points) to 16 s (8 atoms, 432 k-points, spin-polarised) on 4 vCPUs (AMD EPYC), summing to 1.9 min.", "r²SCAN single point, 6 runs (spin-polarised): from 5 s (8 atoms, 360 k-points, light settings) to 41 s (8 atoms, 2,880 k-points) on 16 vCPUs (AMD EPYC), summing to 81 s.", "r²SCAN single point with band energies, 6 runs (8 atoms, 2,880 k-points, spin-polarised): from 20 s (bands at 15 k-points) to 44 s (bands at 20 k-points) on 16 vCPUs (AMD EPYC), summing to 3.2 min.", "Together these used 1.8 vCPU-hours."]}}